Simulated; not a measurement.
{"formula": "Ca5RhAg4", "space_group": "P4/mmm", "property": "Bader charges", "method": {"name": "r²SCAN, with Bader's analysis of the density", "program": "our DFT code", "known_error": "In our tests on over 100 crystals, our DFT code's and VASP's mean charges of an element differed by 0.01 e in the median, and by about 0.3 e at most, in perchlorates, where our DFT code's match a calculation with all the electrons."}, "notes": ["Sites are numbered by element in the order of the structure's list, and are given only where an element's atoms differ by 0.05 e or more.", "A Bader charge is not an oxidation state: in a salt it's usually smaller, and in an alloy it also counts how the atoms share the space.", "Our own script averages the atoms' charges, and gives any maximum of the density on a bond between two like atoms of a non-metal or metalloid to those atoms.", "Electrons between the atoms, as in an electride, count as an atom's unless the density has a maximum there."], "values": {"mean_charges_e": {"Ca": 1.32, "Rh": -1.6, "Ag": -1.25}, "charges_of_unlike_sites_e": {"Ag1": -1.33, "Ag2": -1.17}, "mean_basin_volumes_Å3": {"Ca": 14.6, "Rh": 31.1, "Ag": 33.5}}, "structure": {"cell": {"a": 3.581, "c": 18.561}, "sites": [["Ca", "1a", 0, 0, 0], ["Ca", "2g", 0, 0, 0.2047], ["Ca", "2g", 0, 0, 0.4133], ["Rh", "1d", 0.5, 0.5, 0.5], ["Ag", "2h", 0.5, 0.5, 0.1024], ["Ag", "2h", 0.5, 0.5, 0.3088]], "relaxed_in": "r²SCAN", "starting_structure": "a calculated one from the Alexandria database"}, "ground_state": {"method": "r²SCAN", "program": "our DFT code", "energy_above_hull_meV_per_atom": 37, "magnetic_order": "none"}, "run_times": {"this_property": ["Our DFT code, r²SCAN single point with Bader charges (10 atoms, 392 k-points): 28 s on 4 vCPUs (AMD EPYC)."]}}